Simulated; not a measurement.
{"formula": "AgAu3InGa", "space_group": "P2_1/m", "property": "electric field gradients and quadrupole couplings", "method": {"name": "r²SCAN", "program": "dft", "known_error": "These runs use's own PAW data, which differ from the ground state's."}, "notes": ["The gradients are for atoms at rest. Vzz is the tensor's principal value of largest size. A coupling is the size of eQVzz/h, for the isotope's tabulated quadrupole moment Q (Stone, IAEA, INDC(NDS)-0833, 2021). A site's number counts its element's sites in the structure's order.", "Spin–orbit coupling is left out, which can move the gradients at and beside Au and In. In our tests it moved some heavy elements' by next to nothing, and Bi's in Bi₂Se₃ by over half."], "caution": "Some of these results are doubtful; see the notes after them.", "values": {"sites": {"Ag": {"Vzz_1e21_V_per_m2": -3.8, "asymmetry": 0.0}, "Au1": {"Vzz_1e21_V_per_m2": -11.3, "asymmetry": 0.04, "Vzz_axis": "along c (along its bonds to Ag and In)", "isotope": "197Au", "quadrupole_coupling_size_MHz": 149, "highest_NQR_line_MHz": 74.7}, "Au2": {"Vzz_1e21_V_per_m2": -11.4, "asymmetry": 0.44, "Vzz_axis": "at 15° to its shortest bond (to Ga)", "isotope": "197Au", "quadrupole_coupling_size_MHz": 151, "highest_NQR_line_MHz": 78.0}, "Au3": {"Vzz_1e21_V_per_m2": -5.03, "asymmetry": 0.43, "Vzz_axis": "at 17° to its shortest bond (to Ga)", "isotope": "197Au", "quadrupole_coupling_size_MHz": 66.5, "highest_NQR_line_MHz": 34.3}, "In": {"Vzz_1e21_V_per_m2": -8.31, "asymmetry": 0.02, "isotope": "115In", "quadrupole_coupling_size_MHz": 155, "highest_NQR_line_MHz": 25.9}, "Ga": {"Vzz_1e21_V_per_m2": -5.44, "asymmetry": 0.92, "isotope": "69Ga", "quadrupole_coupling_size_MHz": 22.5, "highest_NQR_line_MHz": 12.8}}}, "structure": {"cell": {"a": 7.26, "b": 3.779, "c": 8.574, "beta": 111.47}, "sites": [["Ag", "2e", 0.1174, 0.25, 0.1187], ["Au", "2e", 0.126, 0.25, 0.4517], ["Au", "2e", 0.5806, 0.25, 0.315], ["Au", "2e", 0.6249, 0.25, 0.9558], ["In", "2e", 0.1584, 0.25, 0.7898], ["Ga", "2e", 0.6625, 0.25, 0.6394]], "relaxed_in": "r²SCAN", "starting_structure": "a calculated one from the Alexandria database"}, "ground_state": {"method": "r²SCAN", "program": "dft", "energy_above_hull_meV_per_atom": 74, "magnetic_order": "none"}, "notes_on_the_results": {"notes": ["By Löwdin's projections in the DFT code, Au1's d orbitals hold 9.67 electrons, and dxy + dx²−y² − (dxz + dyz)/2 − dz² is +0.02, with z along the axis of Vzz; Au2's d orbitals hold 9.67 electrons, and dxy + dx²−y² − (dxz + dyz)/2 − dz² is −0.01, with z along the axis of Vzz; Au3's d orbitals hold 9.71 electrons, and dxy + dx²−y² − (dxz + dyz)/2 − dz² is 0.00, with z along the axis of Vzz. These counts move charge from anions to cations, so they compare only between sites with like neighbours, and to about 0.03 electron. A positive imbalance makes Vzz more positive, but uneven p orbitals, which aren't counted, often outweigh it.", "The gradient at Au1, Au2 and Au3 is less sure than the known error says. Those of linear gold(I) were 11 to 38% too small, and those of square-planar gold(III) up to 1.9 mm/s off, most of all where the measured one is near zero.", "At Ag, In and Ga, a coarser mesh of k-points may change the gradient by up to a quarter, or by 0.04 × 10²¹ V/m² where it is small.", "Where the asymmetry is near 1, Vzz's sign and axis say little."]}, "run_times": {"this_property": ["r²SCAN single point with electric field gradients (12 atoms, 840 k-points): 72 s on 16 vCPUs (Intel Xeon).", "r²SCAN single point with electric field gradients on a coarser k-mesh as a check (12 atoms, 420 k-points): 26 s on 4 vCPUs (AMD EPYC).", "r²SCAN single point (12 atoms, 420 k-points): 44 s on 16 vCPUs (Intel Xeon).", "Together these used 33 vCPU-minutes."]}}